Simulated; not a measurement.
{"formula": "ErSbO4", "space_group": "P2_1/c", "property": "refractive index and optical absorption", "method": {"name": "r²SCAN by independent particles, moved to HSE06's gap, without excitons, local fields, phonons or spin–orbit coupling", "program": "our DFT code", "known_error": "We have no test with 4f electrons held in the core, and in our tests on 54 other crystals with direct gaps over 1.2 eV, it missed the refractive index measured below the gap by 3% on average."}, "notes": ["If p, d or f levels of Sb form a band edge, spin–orbit coupling mixes them, which can shrink the spread between polarisations. The 4f electrons of Er are held in the core, so every transition from or to them is missing, and the real crystal can absorb light below these onsets.", "The remaining notes are on the crystal's structure and ground state.", "Er is calculated as trivalent, with its 4f electrons held in the core, so their moment and levels are left out. Its PAW file is pslibrary's, regenerated with an added f projector that was set by agreement with VASP.", "The gap in r²SCAN is usually too narrow, but the 4f levels that are left out, above all Pr's and Tb's, can really lie inside a wide gap, and make the real one narrower still.", "The ground state's values with spin–orbit coupling are our DFT code's without it, plus the changes that VASP finds in r²SCAN, since our DFT code can't add it with our PAW files that hold 4f electrons in the core."], "values": {"refractive_index_at_long_wavelengths": 1.94, "electronic_permittivity": 3.75, "refractive_index_at_589_nm": 1.97, "refractive_index_at_589_nm_by_polarisation": {"at 31° from a": 1.94, "at 40° from c": 1.98, "along b": 1.99}, "birefringence_at_long_wavelengths": 0.044, "birefringence_at_589_nm": 0.045, "abbe_number": 41, "onset_of_direct_absorption_at_1_per_μm_eV": 4.48, "onset_above_band_gap_eV": 0.17, "onset_of_direct_absorption_at_10_per_μm_eV": 5.21, "direct_absorption_at_589_nm_per_μm": 0, "efficiency_of_an_ideal_solar_cell_0.5_μm_thick_by_direct_absorption_percent": 0.0}, "structure": {"cell": {"a": 7.54, "b": 5.294, "c": 7.436, "beta": 98.49}, "sites": [["Er", "4e", 0.1447, 0.225, 0.3879], ["Sb", "4e", 0.3365, 0.7309, 0.192], ["O", "4e", 0.1121, 0.523, 0.1746], ["O", "4e", 0.1779, 0.0123, 0.1179], ["O", "4e", 0.3295, 0.6159, 0.9378], ["O", "4e", 0.4316, 0.0951, 0.8088]], "relaxed_in": "r²SCAN", "starting_structure": "a calculated one from the Materials Project"}, "ground_state": {"method": "r²SCAN", "program": "our DFT code", "energy_above_hull_meV_per_atom": 0, "magnetic_order_without_4f_moments": "none"}, "notes_on_the_results": {"notes": ["Every transition is moved up by 1.03 eV, which makes the least direct gap 4.43 eV, as in HSE06. The band gap in HSE06 is 4.31 eV, and without phonons nothing is absorbed between the two.", "The transition across r²SCAN's least direct gap, at Γ, is allowed: its Kane energy 2|p|²/m is 1.33 eV, as a mean over polarisations. That is summed over the 2 transitions within about 0.03 eV of the lowest.", "Some polarisation reaches 1 per μm at 4.45 eV, and at 4.67 eV all of them do, a spread of 0.22 eV. The first polarisation lies along b and the last at 20° from a, 90° apart.", "Up to 11 eV, the mean ε₂, smoothed by 0.1 eV, has a peak of 2.2 at 6.7 eV.", "The onsets share the error of HSE06's gap. In our tests on crystals other than halides to which it gave 4 to 6 eV, HSE06 missed 14 measured band gaps by 0.4 eV on average, nearly always too narrow, and 28 edges of absorption by as much, either way."]}, "run_times": {"this_property": ["Our DFT code, HSE06 single point with band energies (24 atoms, 16 k-points, bands at 1 k-point): 99 s on 16 vCPUs (Intel Xeon).", "Our DFT code, r²SCAN single point with independent-particle optics (24 atoms, 54 k-points, 186 bands, k·p interpolation between the k-points): 3.0 min on 4 vCPUs (Intel Xeon).", "Our DFT code, r²SCAN single point with independent-particle optics (24 atoms, 54 k-points, 1 k-point for the optics, 57 empty bands): 54 s on 4 vCPUs (Intel Xeon).", "Together these used 42 vCPU-minutes."]}}